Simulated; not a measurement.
{"formula": "Ba2SrPd4Sb3", "space_group": "P-4m2", "property": "electric field gradients and quadrupole couplings", "method": {"name": "r²SCAN+rVV10", "program": "our DFT code", "known_error": "In our tests on 74 crystals, 83 quadrupole couplings of various elements lay typically 10% from the measured ones, and within 25% four times in five, though small ones can be far off."}, "notes": ["The gradients are for atoms at rest. Vzz is the tensor's principal value of largest size. A coupling is the size of eQVzz/h, for the isotope's tabulated quadrupole moment Q (Stone, IAEA, INDC(NDS)-0833, 2021). A site's number counts its element's sites in the structure's order.", "Spin–orbit coupling is left out, which can move the gradients at and beside Sb. In our tests it moved some heavy elements' by next to nothing, and Bi's in Bi₂Se₃ by over half."], "caution": "Some of these results are doubtful; see the notes after them.", "values": {"sites": {"Ba": {"Vzz_1e21_V_per_m2": -5.4, "asymmetry": 0.77, "isotope": "137Ba", "quadrupole_coupling_size_MHz": 30.8, "highest_NQR_line_MHz": 16.9}, "Sr": {"Vzz_1e21_V_per_m2": 11.0, "asymmetry": 0.0, "isotope": "87Sr", "quadrupole_coupling_size_MHz": 81.3, "highest_NQR_line_MHz": 13.5}, "Pd1": {"Vzz_1e21_V_per_m2": 3.28, "asymmetry": 0.0, "isotope": "105Pd", "quadrupole_coupling_size_MHz": 52.4, "highest_NQR_line_MHz": 15.7}, "Pd2": {"Vzz_1e21_V_per_m2": 1.32, "asymmetry": 0.0, "isotope": "105Pd", "quadrupole_coupling_size_MHz": 21.1, "highest_NQR_line_MHz": 6.34}, "Pd3": {"Vzz_1e21_V_per_m2": 18.9, "asymmetry": 0.19, "isotope": "105Pd", "quadrupole_coupling_size_MHz": 301, "highest_NQR_line_MHz": 89.8}, "Sb1": {"Vzz_1e21_V_per_m2": 10.4, "asymmetry": 0.0, "Vzz_axis": "along c", "isotope": "121Sb", "quadrupole_coupling_size_MHz": 137, "highest_NQR_line_MHz": 41.1}, "Sb2": {"Vzz_1e21_V_per_m2": -4.9, "asymmetry": 0.3, "Vzz_axis": "at right angles to c", "isotope": "121Sb", "quadrupole_coupling_size_MHz": 64.3, "highest_NQR_line_MHz": 19.0}}}, "structure": {"cell": {"a": 4.756, "c": 11.187}, "sites": [["Ba", "2g", 0, 0.5, 0.2711], ["Sr", "1a", 0, 0, 0], ["Pd", "1c", 0.5, 0.5, 0.5], ["Pd", "1d", 0, 0, 0.5], ["Pd", "2g", 0, 0.5, 0.8529], ["Sb", "1b", 0.5, 0.5, 0], ["Sb", "2g", 0, 0.5, 0.6169]], "relaxed_in": "r²SCAN+rVV10", "starting_structure": "a calculated one from the Alexandria database"}, "ground_state": {"method": "r²SCAN+rVV10", "program": "our DFT code", "energy_above_hull_meV_per_atom": 56, "magnetic_order": "none"}, "notes_on_the_results": {"notes": ["By Löwdin's projections, Sb1's p orbital along the axis of Vzz holds 1.18 electrons, and the two across it 1.27 each on average; Sb2's p orbital along the axis of Vzz holds 1.22 electrons, and the two across it 1.16 each on average. These counts move charge from anions to cations, so they compare only between sites with like neighbours, and to about 0.03 electron. In our tests an imbalance of under 0.2 electron followed the gradient poorly.", "The gradient at Pd1, Pd2 and Pd3 is what is left of large parts that cancel. In our repeats of gradients over 0.3 × 10²¹ V/m² that passed our other checks, our DFT code's and VASP's sizes differed by over a quarter at 3 of 36 sites of Pd and 12 of 55 of Pt.", "At Ba, Sr, Pd1, Pd2 and Pd3, a coarser mesh of k-points may change the gradient by up to a quarter, or by 0.04 × 10²¹ V/m² where it is small."]}, "run_times": {"this_property": ["Our DFT code, r²SCAN+rVV10 single point with electric field gradients, 2 runs (10 atoms): 26 s (726 k-points) and 40 s (1,568 k-points) on 16 vCPUs (AMD EPYC).", "Our DFT code, r²SCAN+rVV10 single point (10 atoms, 384 k-points): 67 s on 4 vCPUs (AMD EPYC).", "Together these used 22 vCPU-minutes."]}}